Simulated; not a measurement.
{"formula": "Zn8Se7S", "space_group": "F-43m", "property": "point defect", "of": {"defect": "F on Se's site", "site": ["Se", "24g", 0.5006, 0.25, 0.25]}, "method": {"name": "HSE06 supercell at one k-point, with the atoms relaxed from where r²SCAN left them after a search in PBEsol, and corrected for its size, with r²SCAN's changes of energy in a larger supercell of 128 atoms", "program": "VASP 6.6.1, with our DFT code for the band gap and the permittivities, and pydefect 0.10.1 for the correction", "known_error": "Twenty donors' levels were 0.13 eV from measured ones on average, but the eight deeper than 0.1 eV were 0.3 off and the worst 1.2; those tests had no larger supercell and no relaxation in the hybrid."}, "notes": ["Only the nearest neighbours are listed, so longer bonds may be left out. An element's sites are numbered in the order in which the structure lists them.", "The remaining notes are on the crystal's structure and ground state.", "The gap in r²SCAN is typically 20 to 30% too narrow, by our tests."], "caution": "Some of these results are doubtful; see the notes after them.", "values": {"host_band_gap_eV": 2.47, "stable_charges": [1, -1], "transition_levels": [{"charges": "+1/-1", "above_valence_band_eV": 2.08, "below_conduction_band_eV": 0.39}]}, "structure": {"cell": {"a": 11.264}, "sites": [["Zn", "16e", 0.1252, 0.1252, 0.1252], ["Zn", "16e", 0.6216, 0.6216, 0.6216], ["Se", "4a", 0, 0, 0], ["Se", "24g", 0.5006, 0.25, 0.25], ["S", "4b", 0.5, 0.5, 0.5]], "relaxed_in": "r²SCAN", "starting_structure": "an ordered model of a disordered alloy, made by putting other elements into a structure from the Materials Project or the Crystallography Open Database and relaxing it with the learned potential PET-OMat"}, "ground_state": {"method": "r²SCAN", "program": "our DFT code", "energy_above_hull_meV_per_atom": 5, "magnetic_order": "none"}, "notes_on_the_results": {"notes": ["Charges from +1 to −1 were calculated, in a supercell of 64 atoms whose images lie 11.3 Å apart. There, at one mean-value k-point, away from Γ, VASP relaxed 20 defect structures with PBEsol, and then, with r²SCAN, the best at each charge that the defect held. A relaxation stops, often at its first step in the second functional, once it is predicted to gain under 4 meV more in the first or 8 meV in the second, and that gain is counted. One that runs out of steps may have up to 50 meV left. The size correction (after Kumagai and Oba) uses a static permittivity of 9.4. Each of two sites of Se had its own search through the charges. The numbers here are for the site Se2, on which the defect costs least in r²SCAN, to within 0.05 eV, at a charge of −1.", "VASP then relaxed the perfect cell and three of the defect's structures in HSE06, on the same lattice. The perfect cell's atoms hardly moved. The valence-band top is the perfect cell's highest level, moved by r²SCAN's step from its k-point to the true top, and the gap of 2.5 eV is HSE06's by our DFT code.", "With r²SCAN, VASP also relaxed the states that are stable or nearly so in a larger supercell, of 128 atoms whose images lie 15.9 Å apart, and corrected them likewise. That changed their energies by +0.02 eV at +1, 0.00 eV at 0 and 0.00 eV at −1. HSE06 wasn't run in that cell, and its energies at those charges are given the same changes.", "As the Fermi level rises through the gap, the defect's charge goes from +1 to −1. (+1/−1) lies 2.08 eV above the valence-band top and 0.39 eV below the conduction-band bottom. It takes more than one electron at once (negative U), and there the charge 0 lies 0.37 eV higher by a hydrogen-like estimate.", "Counting from the valence-band top, the study from r²SCAN's energies, in the same gap, has (+1/−1) at 1.94 eV.", "At a charge of +1, it has 2 Zn at 2.09 Å, where Se had 4 Zn at 2.45 Å (of which 2 Zn are now 2.65 to 3.54 Å away), and lies 0.6 Å off the site. At a charge of −1, it has 2 Zn at 1.99 Å, where Se had 4 Zn at 2.45 Å (of which 2 Zn are now 2.77 to 3.01 Å away), and lies 1.2 Å off the site, and 2 Zn atoms have moved 0.7 to 0.9 Å towards the defect's site.", "The defect's own relaxation in HSE06 gained 0.01 eV at +1, 0.01 eV at 0 and 0.01 eV at −1.", "The levels on the other site are only for information, and are from r²SCAN's energies in the first supercell, counted from HSE06's valence-band top. On Se1 it costs 0.09 eV less in mid-gap, and has (+1/−1) at 2.04 eV.", "HSE06 often makes so wide a gap too narrow, by a few tenths of an eV or, in the widest, by over 2 eV, so levels may lie further from one edge or both than is given, and one just inside the true gap may be missed."]}, "run_times": {"this_property": ["Our DFT code, r²SCAN single point (16 atoms, 3×3×3 k-mesh): 11 s on 4 vCPUs (AMD EPYC).", "Our DFT code, HSE06 single point with band energies (16 atoms, 3×3×3 k-mesh, bands at 1 k-point): 40 s on 16 vCPUs (AMD EPYC).", "Our DFT code, r²SCAN single point with band energies (16 atoms, 4×4×4 k-mesh, bands at 4 k-points): 17 s on 4 vCPUs (AMD EPYC).", "Our DFT code, r²SCAN DFPT Γ-point phonons, permittivity and Born charges with their ground state (16 atoms, 4×4×4 k-mesh, further k-points of its own for the field's response): 63 s on 16 vCPUs (AMD EPYC).", "pydefect, finite-size charge corrections, 22 runs: 2 to 3 s each on 4 vCPUs, summing to 46 s.", "Its runs, timed or not, include those on the perfect crystal, and the semilocal search for the defect's structures."]}}